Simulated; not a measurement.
{"formula": "GdPSe3S", "space_group": "P-1", "property": "effective masses", "method": {"name": "r²SCAN+rVV10 without spin–orbit coupling or phonons, as the bare bands' conductivity masses, averaged over each edge's carriers at 300 K", "program": "The DFT code and BoltzTraP2 26.3.1", "known_error": "We have no test on magnets, whose masses depend strongly on the functional."}, "notes": ["A carrier's mass is the harmonic mean over directions.", "The distance to the next band is the least at one k-point, among the states within 0.1 eV of the edge.", "Spin–orbit coupling on its heavy atoms can change the masses markedly.", "The moments are held in their order, which a real crystal may have lost at 300 K. Another order, even of nearly the same energy, can halve or double a heavy mass.", "The remaining notes are on the crystal's structure and ground state.", "The gap in r²SCAN+rVV10 is typically 20 to 30% too narrow, by our tests.", "r²SCAN+rVV10 can choose the wrong magnetic order, or give one to a crystal that really has none."], "caution": "The crystal's structure or ground state is in some doubt; see the notes after the results.", "structure": {"cell": {"a": 6.599, "b": 6.74, "c": 7.076, "alpha": 88.02, "beta": 87.64, "gamma": 85.19}, "sites": [["Gd", "2i", 0.2064, 0.2121, 0.0623], ["P", "2i", 0.2973, 0.7571, 0.7931], ["Se", "2i", 0.1042, 0.5097, 0.7484], ["Se", "2i", 0.3741, 0.7651, 0.0973], ["Se", "2i", 0.4343, 0.2563, 0.3922], ["S", "2i", 0.0962, 0.0038, 0.7451]], "relaxed_in": "r²SCAN+rVV10", "starting_structure": "a calculated one from the Open Quantum Materials Database"}, "values": {"electron_mass_mₑ": 0.99, "electron_masses_by_direction_mₑ": {"at 23° from [110]": 0.68, "at 27° from [1−1−1]": 0.87, "at 23° from c": 2.4}, "electron_mass_within_layers_mₑ": 0.81, "electron_density_of_states_mass_mₑ": 1.6, "effective_density_of_conduction_states_at_300_K_per_cm3": 5.2e+19, "distance_to_the_next_conduction_band_of_its_spin_eV": 0.25, "hole_mass_mₑ": 2.0, "hole_masses_by_direction_mₑ": {"at 2° from the normal to the ac plane": 1.1, "at 19° from [101]": 2.1, "at 23° from [10−1]": 11}, "hole_mass_within_layers_mₑ": 1.8, "hole_density_of_states_mass_mₑ": 4.2, "effective_density_of_valence_states_at_300_K_per_cm3": 2.2e+20, "distance_to_the_next_valence_band_of_its_spin_eV": 0.13}, "ground_state": {"method": "r²SCAN+rVV10", "program": "dft", "energy_above_hull_meV_per_atom": 5, "magnetic_order": "antiferromagnetic", "kind_of_order_is_decided_in_this_method": false}, "notes_on_the_results": {"notes": ["The magnetic cell is twice as large as the crystal's primitive cell. That folds the bands, so the next band can be the same one, brought from another wavevector.", "The remaining notes are on the crystal's structure and ground state.", "The magnetic order is undecided, since the lowest states are too close to rank with confidence.", "The gap depends on the order: in r²SCAN+rVV10 and on the same k-points, another state, with a net moment of 7.0 μB per formula unit, has a gap that is 0.12 eV narrower."]}, "run_times": {"this_property": ["r²SCAN+rVV10 single point with band energies, 7 runs (24 atoms, 64 k-points, spin-polarised): from 43 s (bands at 46 k-points) to 5.6 min (bands at 320 k-points) on 16 vCPUs, summing to 18 min.", "BoltzTraP2, band interpolation and Boltzmann transport (24 atoms, 14 bands, 569 irreducible k-points): 26 s on 4 vCPUs (Intel Xeon).", "Together these used 4.8 vCPU-hours."]}}